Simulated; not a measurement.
{"material": "amorphous In₅₆Sn₃₇Ge₇ oxide", "nominal_atomic_percent": {"Ge": 2.57, "In": 20.59, "O": 63.24, "Sn": 13.6}, "how_its_cells_were_made": "The learned potential PET-MAD-S 1.6 cooled 6 melts of about 99 atoms (starting temperature 3600 to 3800 K) at 79 to 84 K/ps, with its pressure corrected to DFT's, to 45% of their starting temperature, and then to 300 K in a few ps. VASP, in r²SCAN+rVV10 without spin, then relaxed each glass's atoms and volume at 0 K. Springs kept the hot anions from pairing. So fast a quench leaves more disorder than a real glass has, and the composition may really crystallise or unmix.", "cell": "Number 3 of 6. One cell's values scatter about the glass's.", "atoms_in_the_cell": {"Ge": 3, "In": 20, "O": 62, "Sn": 13}, "structure": {"method": "A learned potential's quench, last relaxed in r²SCAN+rVV10 by our DFT code.", "cubic_cell_side_angstrom": 10.767, "positions_angstrom": {"Ge": [[0.02, 10.27, 0.19], [5.33, 4.26, 8.19], [1.04, 7.79, 9.81]], "In": [[4.01, 6.97, 0.07], [9.78, 1.88, 5.78], [6.83, 4.38, 0.3], [8.32, 10.15, 8.89], [9.96, 5.49, 8.71], [1.4, 0.07, 7.8], [6.64, 6.37, 3.01], [7.01, 7.13, 8.59], [3.8, 7.55, 7.53], [6.26, 2.0, 3.92], [8.13, 4.56, 6.04], [9.21, 4.36, 3.0], [4.18, 4.07, 5.46], [6.52, 1.47, 7.19], [6.84, 8.64, 5.82], [8.23, 1.5, 1.41], [8.7, 7.34, 0.62], [2.98, 9.96, 1.65], [3.85, 7.22, 4.49], [1.42, 9.62, 4.73]], "O": [[0.42, 7.05, 5.35], [5.94, 10.42, 6.2], [8.05, 5.57, 1.6], [5.71, 5.43, 9.4], [1.3, 0.48, 0.92], [2.61, 7.17, 9.15], [8.76, 8.7, 4.99], [2.35, 3.47, 9.92], [3.13, 6.13, 6.09], [4.39, 3.01, 3.57], [8.74, 6.31, 7.02], [0.21, 8.7, 3.11], [6.38, 0.13, 8.89], [8.25, 6.02, 9.83], [8.0, 5.52, 4.26], [7.46, 8.69, 10.2], [10.2, 3.92, 4.99], [7.89, 8.38, 2.33], [5.81, 8.14, 3.98], [1.22, 9.69, 9.55], [5.54, 2.63, 8.83], [10.06, 2.63, 2.08], [7.73, 2.43, 5.45], [4.85, 5.49, 3.86], [6.07, 4.37, 6.61], [3.98, 0.26, 0.0], [2.92, 1.49, 8.37], [2.01, 3.18, 1.94], [6.62, 0.11, 1.06], [2.07, 8.11, 0.76], [4.93, 0.16, 3.54], [4.95, 1.98, 5.83], [0.28, 1.96, 7.63], [10.48, 3.69, 10.04], [2.71, 8.41, 3.27], [4.85, 3.27, 0.66], [2.14, 5.7, 3.72], [0.21, 9.67, 6.49], [7.33, 3.07, 2.47], [4.99, 8.19, 9.36], [0.01, 5.56, 2.03], [8.58, 1.08, 7.59], [7.92, 2.62, 10.44], [9.8, 0.49, 9.85], [2.28, 0.31, 3.3], [7.63, 0.15, 3.52], [8.74, 3.83, 7.9], [10.47, 0.61, 4.19], [9.61, 10.66, 1.58], [2.29, 0.46, 5.94], [5.78, 7.21, 6.89], [3.68, 4.29, 7.71], [0.5, 6.13, 10.35], [10.66, 7.59, 8.41], [8.17, 8.71, 7.51], [4.85, 8.84, 1.3], [0.81, 4.87, 7.5], [10.36, 8.53, 0.18], [5.37, 5.83, 1.32], [2.74, 5.59, 1.15], [3.5, 8.92, 5.86], [2.16, 3.44, 5.73]], "Sn": [[1.95, 3.26, 7.84], [4.16, 0.13, 5.43], [3.96, 4.35, 2.2], [0.9, 1.59, 2.63], [1.08, 4.42, 0.55], [9.38, 2.38, 9.04], [1.17, 5.22, 5.5], [6.24, 9.67, 2.64], [3.9, 2.13, 10.06], [5.64, 9.84, 10.37], [9.26, 9.7, 3.35], [1.32, 7.06, 2.46], [9.89, 7.95, 6.57]]}}, "density": {"method": "The volume that VASP's r²SCAN+rVV10 gave after the learned potential's quench.", "known_error": "It was 4% from the measured density (root mean square) in 45 oxide glasses and dense films.", "g_per_cm3": 6.72}, "thermal_conductivity": {"method": "Calculated by the harmonic theory of Allen and Feldman, in r²SCAN+rVV10 without spin, by our plane-wave PAW DFT code. That relaxed the cell's atoms again at its volume, to 0.003 eV/Å, and found its force constants by perturbation theory, at 500 eV and Γ. They were interpolated to 4×4×4 wavevectors, with the long-ranged forces of the Born charges. A mode's diffusivity sums its couplings to the others by the heat flux, and we gave that sum's delta function a Gaussian's standard deviation of 1.1 meV, which is four spacings of the lower half of the modes. The modes have Bose–Einstein statistics, and the structure is frozen at every temperature. Anharmonicity, the long free paths of sound waves, any electrons' heat and a film's interfaces are left out.", "known_error": "It usually reads low, and it failed its check on films. For about 55 bulk oxide glasses at room temperature, it gave a median 0.8 of the measured value, and 0.65 to 1.1 for eight in ten. About a quarter of those were measured as diffusivities, which we multiplied by our own heat capacities. For 19 oxide and nitride films the median was 0.8 too, but that range was 0.5 to 1.6, and it predicted the changes between one laboratory's films no better than assuming none. In–Zn and In–Ga–Zn oxides read 0.45 to 0.75, and no oxide of Hf or Zr could be checked. Other temperatures are nearly unchecked, and the cold values can be much lower still, as Si₃N₄'s was at 100 K.", "at_300_k_w_per_m_k": 0.853, "along_x_y_and_z_at_300_k_w_per_m_k": [0.819, 0.813, 0.928], "by_temperature_w_per_m_k": {"100 K": 0.467, "150 K": 0.622, "200 K": 0.73, "250 K": 0.803, "300 K": 0.853, "400 K": 0.914, "500 K": 0.946, "600 K": 0.965}}, "dielectric_response": {"method": "Perturbation theory in r²SCAN+rVV10 by our DFT code, on a shifted 2×2×2 mesh, with the ions' part from the harmonic modes at Γ. One soft mode can dominate that part in a cell.", "known_error": "These weren't themselves checked against measurements. In 356 oxide cells both constants were a median 2% above those of a method in VASP, whose static constant erred by about 25% against measured oxides. That one was 1.6 to 1.8 times too high for five of nine films with much La or Zr, and only 0.4 to 0.6 of the four highest measured constants, those of Nb₂O₅, SrTa₂O₆, LaLuO₃ and a bismuth borate.", "electronic_dielectric_constant": 4.37, "static_dielectric_constant": 16.9, "mean_born_charges_e": {"Ge": 3.74, "In": 3.35, "O": -2.12, "Sn": 4.08}}, "run_times": ["r²SCAN+rVV10 relaxation, perturbation theory with a field and Allen–Feldman sums in our DFT code (98 atoms): 702 s on 16 vCPUs (AMD EPYC)."]}